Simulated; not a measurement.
{"formula": "I", "space_group": "Cmce", "property": "the electronic and static permittivities, Born charges and optical vibrations at Γ", "method": {"name": "the dielectric response, starting from the crystal as relaxed in r²SCANh", "program": "our DFT code", "run_in": "r²SCANh", "by_quantity": ["birefringence: r²SCANh, of the electrons alone, at long wavelengths; in size", "refractive index: r²SCANh, of the electrons alone, at long wavelengths"], "in_general": "Perturbation theory gives the electronic permittivity and, except in most magnets, the Born charges. Where it can't take the ground state's functional, another stands in. Harmonic vibrations give the ions' part. Against measurements, r²SCAN's electronic permittivity was typically 5% off (HSE06's 2%), at worst 31% high or 66% low, and the top frequency 3%. Across 120 crystals, r²SCAN's static permittivity was typically 4% off below 20, and 21% above. Our DFT code gives the electrons' response and force constants. A repeat uses VASP. Our own scripts take slopes where runs give only forces or Berry phases, impose symmetry and sum rules, find the modes, and apply Gonze and Lee's formulas.", "caveats": ["Our DFT code calculated the response to a field and the vibrations at Γ by perturbation theory in r²SCANh, for the relaxed crystal. The field's k-mesh was a little too coarse. So the response is corrected by two thirds of the change that r²SCAN shows from that mesh to a converged one, since HSE06's electronic permittivity changed by about that share in our tests."]}, "caution": "Some of these results are doubtful; see the notes after them.", "values": {"electronic_permittivity": 7.21, "static_permittivity": null, "refractive_index": 2.685, "birefringence": 1.831, "lowest_optical_vibration_at_Γ_in_cm⁻¹": -25, "highest_vibration_at_Γ_without_the_longitudinal_shift_in_cm⁻¹": 186, "highest_vibration_at_Γ_with_the_longitudinal_shift_in_cm⁻¹": 186}, "structure": {"cell": {"a": 7.711, "b": 4.664, "c": 9.905}, "sites": [["I", "8f", 0, 0.151, 0.1186]], "relaxed_in": "r²SCANh", "starting_structure": "a measured one from the Crystallography Open Database"}, "notes_on_the_results": {"notes": ["Our DFT code calculated the response to a field and the vibrations at Γ by perturbation theory in r²SCANh, for the relaxed crystal. The field's k-mesh was a little too coarse. So the response is corrected by two thirds of the change that r²SCAN shows from that mesh to a converged one, since HSE06's electronic permittivity changed by about that share in our tests. Uncorrected, its mean is 7.04.", "Electronic permittivity ε∞, with the ions held: 2.86 along a, 6.35 along b and 12.41 along c, with a mean of 7.21. Well below the gap and above the vibrations, the mean gives a refractive index of 2.685, and the birefringence is 1.831.", "Born charges in e, as means over directions: I 0.00 (principal values −1.63, 0.00 and +1.63).", "The static permittivity is too unsure to count as a result. A vibration at Γ is imaginary, at 25i cm⁻¹, so in r²SCANh the crystal would distort, unless zero-point motion or heat holds it. The ions' response holds only at a minimum. Moving the atoms along the vibration at 25i cm⁻¹ would lower the space group to Cmc2_1. From the electrons and the real vibrations alone, the static permittivity would be 2.86 along a, 10.1 along b and 12.4 along c, with a mean of 8.46.", "Optical vibrations at Γ, without the longitudinal shift, in cm⁻¹: 25i*, 28, 36, 56, 57*, 73, 84, 174, 186. Those marked * are infrared-active. With the field that a long polar wave brings, the polar vibrations reach 72 cm⁻¹ at most, so the highest frequency is still the 186 of one that isn't polar."], "on_the_method": {"caveats": ["The static permittivity is too unsure to count as a result. A vibration at Γ is imaginary, at 25i cm⁻¹, so in r²SCANh the crystal would distort, unless zero-point motion or heat holds it."]}}, "run_times": {"this_calculation": ["Our DFT code, r²SCANh DFPT Γ-point phonons with their ground state (4 atoms, 144 k-points): 4.7 min on 32 vCPUs (AMD EPYC).", "Our DFT code, r²SCANh single point (4 atoms, 75 k-points): 19 s on 16 vCPUs (AMD EPYC).", "Our DFT code, r²SCANh DFPT permittivity and Born charges with their ground state (4 atoms, 75 k-points): 2.9 min on 32 vCPUs (AMD EPYC).", "Our DFT code, r²SCAN DFPT permittivity and Born charges with their ground state, 2 runs (4 atoms): 1.9 min (75 k-points) and 4.6 min (120 k-points, 240-point k-mesh for the field's response in a reduced basis) on 4 vCPUs (Intel Xeon).", "Together these used 4.6 vCPU-hours."]}}